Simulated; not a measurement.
{"formula": "Sr3Ga3Ge2NbO14", "space_group": "P321", "property": "relaxed structure and formation energy", "method": {"name": "r²SCAN", "program": "dft", "known_error": "On oxides and halides in our tests, it missed measured formation enthalpies by 0.07 eV per atom and volumes by 1% on average. Its competing phases and elements may have used one too. Put on one zero, their energies agreed within 0.13 meV per atom in nine of ten, but about one magnetic run in fifty ended in another state."}, "notes": ["A learned potential took the relaxation's first steps, and DFT finished it. No distortion of lower symmetry was looked for, except any that an order of spins or orbitals brings, so the crystal may be unstable against one.", "The hull is built from a list of measured and predicted phases of these elements, in the same method. Most of those were relaxed by a learned potential and then loosely by DFT, which in a few left the potential's cell as it was.", "In our tests the cohesive energies of 22 transition metals missed by 0.4 eV per atom on average, and a compound carries its elements' errors in proportion.", "A label such as O1 counts that element's sites, in the structure's order.", "Our list of phases has no other structure of this formula, so none was compared.", "In a wide-gap oxide of Ti, V, Nb, Ta, Mo or W, the gap in r²SCAN is typically 0 to 15% below the measured edge of absorption, by our tests."], "structure": {"cell": {"a": 8.39, "c": 5.12}, "sites": [["Sr", "3e", 0.4247, 0, 0], ["Ga", "3f", 0.7519, 0, 0.5], ["Ge", "2d", "1/3", "2/3", 0.4686], ["Nb", "1a", 0, 0, 0], ["O", "2d", "1/3", "2/3", 0.8034], ["O", "6g", 0.0897, 0.2183, 0.7666], ["O", "6g", 0.1587, 0.6951, 0.3201]], "relaxed_in": "r²SCAN", "before_relaxation": {"source": "a calculated one from the Materials Cloud three-dimensional crystals database, as copied in the data set Massive Atomic Diversity", "space_group": "P321", "cell": {"a": 8.352, "c": 5.109}, "sites": [["Sr", "3e", 0.4246, 0, 0], ["Ga", "3f", 0.7533, 0, 0.5], ["Ge", "2d", "1/3", "2/3", 0.4677], ["Nb", "1a", 0, 0, 0], ["O", "2d", "1/3", "2/3", 0.8047], ["O", "6g", 0.0861, 0.2186, 0.7662], ["O", "6g", 0.1574, 0.6945, 0.315]]}}, "values": {"formation_energy_eV_per_atom": -2.564, "energy_above_hull_meV_per_atom": 0, "cohesive_energy_eV_per_atom": 5.51, "band_gap_eV": 4.05, "gap_is_direct": false, "least_direct_gap_eV": 4.12, "density_g_per_cm3": 4.97, "volume_Å3_per_atom": 13.57, "magnetic_order": "none", "dimensions_of_bonding": 3, "is_polar": false, "nearest_neighbours_Å": {"Ge–O": 1.71, "Ga–O": 1.83, "Nb–O": 1.99, "Sr–O": 2.51}, "neighbours": {"Sr": "8 O at 2.51 to 2.92 Å", "Ga": "4 O (2 at 1.83 and 2 at 1.87 Å) [GaO₄ tetrahedron, angles 102 to 129°]", "Ge": "4 O (1 at 1.71 and 3 at 1.77 Å) [GeO₄ tetrahedron, angles 103 to 115°]", "Nb": "6 O at 1.99 Å [NbO₆ octahedron, angles 86 to 99°]", "O1": "1 Ge at 1.71 Å and 3 Sr at 2.70 Å", "O2": "1 Ga at 1.83 Å, 1 Nb at 1.99 Å (Ga–O–Nb 119°) and 1 Sr at 2.51 Å", "O3": "1 Ge at 1.77 Å, 1 Ga at 1.87 Å (Ge–O–Ga 125°) and 2 Sr at 2.57 and 2.92 Å"}, "shortest_distances_of_other_pairs_Å": {"Ga–Ge": 3.22, "Ga–Nb": 3.3, "Sr–Ge": 3.47, "Sr–Nb": 3.56, "Ga–Ga": 3.61, "Sr–Ga": 3.75}, "lowest_mixture_of_other_formulas": [{"formula": "Sr2Ga2GeO7", "space_group": "P2_1", "share_of_atoms": 0.522, "formation_energy_eV_per_atom": -2.516, "structure_is_from": "our own calculations"}, {"formula": "SrGa2Ge2O8", "space_group": "P2_1/c", "share_of_atoms": 0.283, "formation_energy_eV_per_atom": -2.207, "structure_is_from": "the Materials Project"}, {"formula": "SrNb2O6", "space_group": "P2_1/c", "share_of_atoms": 0.196, "formation_energy_eV_per_atom": -3.131, "structure_is_from": "the Materials Project"}], "energy_above_that_mixture_meV_per_atom": -15}, "notes_on_the_results": {"notes": ["Through its 8 O, Sr shares edges with 4 Sr, 2 Ge and 1 Nb, and corners with 6 Ga and 2 Ge. Through its 4 O, Ga shares corners with 6 Sr, 2 Ge and 2 Nb. Through its 4 O, Ge shares edges with 3 Sr, and corners with 3 Sr and 3 Ga. Through its 6 O, Nb shares edges with 3 Sr, and corners with 6 Ga.", "The formation energy is relative to fcc Sr (ferromagnetic in r²SCAN, unlike the real metal; the moments lower that metal by about 8 meV per Sr atom), α-Ga, diamond Ge, bcc Nb and O₂ molecules.", "No moments survive from a start with parallel spins.", "The band gap is indirect, from a point near k = (0, 0, 0.38) to Γ. The least direct gap lies at Γ. Here k is in the reciprocal axes of the conventional cell."]}, "run_times": {"relaxation_and_ground_state": ["The learned potential PET-MAD, first guess at the structure, which DFT may not use (23 atoms): 11 s on 4 vCPUs (AMD EPYC).", "r²SCAN single point, 2 runs (23 atoms): 30 s (36 k-points, spin-polarised) and 38 s (180 k-points) on 4 vCPUs (AMD EPYC).", "r²SCAN relaxation (23 atoms, 36 k-points, 5 steps): 12 s on 16 vCPUs (AMD EPYC).", "r²SCAN single point with band energies (23 atoms, 36 k-points, bands at 58 k-points): 22 s on 16 vCPUs (AMD EPYC).", "r²SCAN single point with band energies (23 atoms, 36 k-points, bands at 13 k-points): 23 s on 4 vCPUs (AMD EPYC).", "Together these used 16 vCPU-minutes."]}}